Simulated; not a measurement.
{"formula": "Cu3N", "space_group": "Pm-3m", "property": "point defect", "of": {"defect": "S on N's site"}, "method": {"name": "r²SCAN supercell at one k-point, searched from several starting structures in PBEsol, relaxed in VASP, given its energies by single points in our DFT code, corrected for its size, and set against HSE06's band edges", "program": "VASP 6.6.1 for the supercells' structures, with our DFT code for their energies, our DFT code for the band edges and the permittivity, and pydefect 0.10.1 for the correction", "known_error": "Twenty donors' levels were 0.15 eV from measured ones on average, but the seven deeper than 0.1 eV were 0.4 off and the worst 1.4; formation energies were 0.5 eV off for Schottky and Frenkel pairs, nearly all in halides, and a like calculation of neutral oxygen vacancies was 0.8 eV off. All those tests but the oxygen vacancies' had VASP's energies for the supercells, and not our DFT code's. The cells weren't relaxed again in our DFT code, which would usually change the energies only slightly."}, "notes": ["Charges from +1 to −1 were calculated, in a supercell of 64 atoms whose images lie 10.7 Å apart. There, at one mean-value k-point, away from Γ, VASP relaxed ten defect structures with PBEsol, and then, with r²SCAN, the best at each charge that the defect held. A relaxation stops, often at its first step in the second functional, once it is predicted to gain under 4 meV more in the first or 8 meV in the second, and that gain is counted. One that runs out of steps may have up to 50 meV left. The size correction (after Kumagai and Oba) uses a static permittivity of 12.9.", "Aligned by the mean electrostatic potential, HSE06's valence-band top lies 0.70 eV below r²SCAN's, and its conduction-band bottom 0.09 eV below r²SCAN's, whose gap is 0.25 eV with the supercell's settings. Unless it is said below, a deep level stays put while those edges move, so its depth changes by that edge's shift.", "Only the nearest neighbours are listed, so longer bonds may be left out."], "caution": "Some of these results are doubtful; see the notes after them.", "values": {"host_band_gap_eV": 0.87, "stable_charges": null, "transition_levels": [{"charges": "0/-1", "above_valence_band_eV": null, "below_conduction_band_eV": null}], "formation_energy_with_fermi_level_at_valence_band_top_eV": {"+1": 1.02, "0": null, "-1": 1.52}, "formation_energy_with_fermi_level_in_mid_gap_eV": null, "growth_for_these_energies": {"chemical_potentials_from_elements_at_0_K_eV": {"S": -0.67, "N": 0.0}, "in_equilibrium_with": ["the phases into which the crystal would decompose, in its place", "elemental Cu", "solid Cu₃S₂ (structure by analogy)"]}, "unpaired_electrons": {"0": 1, "-1": 0}}, "structure": {"cell": {"a": 3.788}, "sites": [["Cu", "3c", 0, 0.5, 0.5], ["N", "1b", 0.5, 0.5, 0.5]], "relaxed_in": "r²SCAN", "starting_structure": "a measured one from the Crystallography Open Database"}, "ground_state": {"method": "r²SCAN", "program": "our DFT code", "energy_above_hull_meV_per_atom": 242, "magnetic_order": "none"}, "notes_on_the_results": {"notes": ["The formation energies and levels are from single points in our DFT code with r²SCAN, at the same k-point, on the structures that VASP relaxed: the perfect cell's and the defect's at charges of +1, 0 and −1. The elements' energies are our DFT code's too, as the chemical potentials are. The structures, the spins, the orbitals that decide which states count and the relaxation that follows a capture are VASP's. So are r²SCAN's own gap and band edges above.", "It isn't known whether the defect can turn positive. At a charge of 0 the electron has a wide orbital made of the band's own states, so that electron's energy is counted from the conduction-band bottom, and moves with it from r²SCAN to HSE06.", "At a charge of 0, with one unpaired electron, it has 5 Cu at 2.13 to 2.40 Å, where N had 6 Cu at 1.89 Å (of which 1 Cu is now 3.08 Å away), and lies 0.7 Å off the site, and one Cu atom has moved 2.7 Å off its site. At a charge of −1, it has 4 Cu at 2.12 to 2.22 Å, where N had 6 Cu at 1.89 Å (of which 2 Cu are now 3.31 to 3.43 Å away), and lies 0.6 Å off the site, and 2 Cu atoms have moved 2.7 Å off their sites.", "At a charge of +1 it or the atoms near it can rearrange, but the best such structure that was found misses being stable by 0.18 eV where it comes nearest: it has 6 Cu at 2.06 Å, where N had 6 Cu at 1.89 Å.", "By these energies the crystal can't form from N₂ at 1000 K and 1 bar (−1.03 eV for N), so, of the growths that its competing phases allow, the one that needs the least of that gas is taken, whether or not it is the best. These energies put the crystal 238 meV per atom above its competing phases of other formulas, so it is taken as level with them, which narrows the chemical potentials' range or fixes them.", "The following capture's numbers are only for information, and aren't settled, since the energy of one of its two charges isn't. At a charge of −1 the defect can capture a hole from the valence-band top, which frees 0.68 eV. Its luminescence isn't settled, since with the atoms held the charge of 0 came out below its relaxed state, so these numbers are only for information. The relaxation is −0.55 eV within the cell, and −0.55 eV with the correction for its size, which would put the emission's peak at 1.23 eV.", "At a charge of 0 the search missed a lower structure, that of the next charge, so its energy and levels aren't settled. That charge may be the lowest in mid-gap, so the energy there isn't settled.", "These numbers aren't settled, and are only for information. The charges that came out stable are 0 and −1. With the Fermi level at the valence-band top, the formation energy came out at 0.84 eV at a charge of 0. Counted from the valence-band top, the runs put the level (0/−1) at 0.68 eV. In mid-gap the formation energy came out at 0.84 eV.", "No growth is in equilibrium with so unstable a crystal. Its own atoms' chemical potentials are on average 0.24 eV higher than those that are used, and one element's may be several times that, which would shift the formation energies, but not the levels.", "The remaining notes are on the crystal's structure and ground state.", "Learned potentials relaxed some other structures of this formula and put them higher, and DFT didn't calculate them, so one may still be lower.", "In r²SCAN, a gap as narrow as this crystal's is often half the real one, or less."]}, "run_times": {"this_property": ["Our DFT code, r²SCAN single point, 5 runs: from 4 s (4 atoms, 256 k-points) to 56 s (64 atoms, 1 k-point, spin-polarised) on 4 vCPUs, summing to 2.0 min.", "Our DFT code, HSE06 single point with band energies (4 atoms, 256 k-points, bands at 1 k-point): 12 s on 16 vCPUs (AMD EPYC).", "Our DFT code, HSE06 single point (4 atoms, 256 k-points): 6 s on 16 vCPUs (AMD EPYC).", "Our DFT code, r²SCAN single point with band energies (4 atoms, 500 k-points, bands at 4 k-points): 5 s on 4 vCPUs (AMD EPYC).", "Our DFT code, r²SCAN DFPT Γ-point phonons, permittivity and Born charges with their ground state (4 atoms, 500 k-points, 5,324-point k-mesh for the density and further k-points of its own for the field's response): 89 s on 4 vCPUs (Intel Xeon).", "pydefect, finite-size charge corrections, 10 runs: 3 s each on 4 vCPUs (AMD EPYC), summing to 30 s.", "Its runs, timed or not, include those on the perfect crystal, and any on an element, but not those behind its hull of competing phases."]}}